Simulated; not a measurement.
{"formula": "K3MnO3Se", "space_group": "R3c", "property": "a calculation that gave no result", "of": {"calculation": "magnetocrystalline anisotropy", "settings": {"functional": "r2SCAN", "self-consistent": false}}, "method": {"name": "magnetocrystalline anisotropy, for the crystal as relaxed in r²SCAN", "program": "dft"}, "notes": ["The remaining notes are on the crystal's structure and ground state.", "r²SCAN can choose the wrong magnetic order, or give one to a crystal that really has none."], "caution": "The crystal's structure or ground state is in some doubt; see the notes after the results.", "structure": {"cell": {"a": 9.592, "c": 13.222}, "sites": [["K", "18b", 0.0047, 0.3204, 0], ["Mn", "6a", 0, 0, 0.292], ["O", "18b", 0.0057, 0.1707, 0.8255], ["Se", "6a", 0, 0, 0.1157]], "relaxed_in": "r²SCAN", "starting_structure": "a calculated one, made by putting other elements into a structure from the Materials Project or the Crystallography Open Database and relaxing it with the learned potential PET-OMat"}, "ground_state": {"method": "r²SCAN", "program": "dft", "energy_above_hull_meV_per_atom": 23, "magnetic_order": "antiferromagnetic"}, "notes_on_the_results": {"notes": ["The anisotropy is not settled, since the spins' response to spin–orbit coupling comes out unstable in second variation. Self-consistent runs, which don't need that response, weren't made. An unstable response may be the method's fault, or the calculated collinear order may be no minimum.", "The remaining notes are on the crystal's structure and ground state.", "Without a U, the gap in r²SCAN of a compound with moments on an open d shell can be several times too narrow."]}, "run_times": {"this_calculation": ["r²SCAN single point with force-theorem magnetic anisotropy, stopped by an error, 3 runs (16 atoms, 32 k-points, spin-polarised): 42 to 62 s each on 16 vCPUs (Intel Xeon), summing to 2.5 min.", "r²SCAN single point (16 atoms, 32 k-points, spin-polarised): 55 s on 4 vCPUs (Intel Xeon).", "pymatgen, Ewald sums of magnetic dipoles: 1 s on 4 vCPUs (AMD EPYC).", "Together these used 44 vCPU-minutes."]}}